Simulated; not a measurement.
{"formula": "Ti12Zn3Sb", "space_group": "Pmmm", "property": "magnetic ground state among collinear orders", "method": {"name": "r²SCAN", "program": "dft", "known_error": "On metals with no moment on V to Ni or in an f shell in our tests, it told rightly whether a magnet has a net moment or is an antiferromagnet in 4 of 7, gave moments to 7 of 18 that have no magnetic order, and made weak magnets' moments several times too large. Its competing phases and elements may have used any of our builds. Put on one zero, their energies agreed within 0.13 meV per atom in nine of ten, but about one magnetic run in fifty ended in another state."}, "notes": ["The moments are spins alone, and a site's is that within a sphere whose radius is about 0.4 of its atom's shortest bond.", "A label such as Ti1 counts that element's sites, in the structure's order.", "The values with spin–orbit coupling rest on a further run, with no atom moved and the spins started along c. All the others leave it out."], "caution": "Some of these results are doubtful; see the notes after them.", "structure": {"cell": {"a": 5.072, "b": 5.113, "c": 10.183}, "sites": [["Ti", "2i", 0.2514, 0, 0], ["Ti", "2j", 0.2445, 0, 0.5], ["Ti", "2r", 0, 0.5, 0.1218], ["Ti", "2r", 0, 0.5, 0.3669], ["Ti", "4v", 0.5, 0.247, 0.2447], ["Zn", "1f", 0.5, 0.5, 0], ["Zn", "2q", 0, 0, 0.2495], ["Sb", "1h", 0.5, 0.5, 0.5]], "relaxed_in": "r²SCAN", "starting_structure": "a calculated one from the Alexandria database"}, "values": {"magnetic_order": "antiferromagnetic", "kind_of_order_is_decided_in_this_method": false, "net_moment_μB_per_formula_unit": 0.0, "site_moments_μB": {"Ti1": [0.41, -0.41], "Ti2": [0.51, -0.51], "Ti5": [0.43, -0.43]}, "with_spin_orbit": {"sizes_of_spin_moments_μB": {"Ti": {"from": 0.0, "to": 0.53}}}, "without_it_on_the_same_k_points": {"sizes_of_spin_moments_μB": {"Ti": {"from": 0.0, "to": 0.53}}}, "list_of_orders": [{"order": "the ground state's order (spins opposed in all of the Ti2–Ti2 pairs at 2.46 Å, none of the Ti5–Ti5 pairs at 2.51 Å and half of the Ti1–Ti1 pairs at 2.54 Å)", "energy_meV_per_magnetic_atom": -3.3}, {"order": "spins opposed in none of the Ti2–Ti2 pairs at 2.46 Å, none of the Ti3–Ti3 pairs at 2.48 Å, all of the Ti3–Ti4 pairs at 2.52 Å, half of the Ti1–Ti1 pairs at 2.54 Å and none of the Ti4–Ti4 pairs at 2.68 Å", "energy_meV_per_magnetic_atom": -2.9}, {"order": "spins opposed in all of the Ti3–Ti3 pairs at 2.48 Å, all of the Ti5–Ti5 pairs at 2.51 Å, none of the Ti3–Ti4 pairs at 2.52 Å and all of the Ti4–Ti4 pairs at 2.68 Å", "energy_meV_per_magnetic_atom": -2.6}, {"order": "spins opposed in none of the Ti2–Ti2 pairs at 2.46 Å, none of the Ti3–Ti3 pairs at 2.48 Å, all of the Ti3–Ti4 pairs at 2.52 Å and none of the Ti4–Ti4 pairs at 2.68 Å (0.2 to 0.4 μB on only half of the Ti)", "energy_meV_per_magnetic_atom": 0}]}, "ground_state": {"method": "r²SCAN", "program": "dft", "energy_above_hull_meV_per_atom": 19}, "notes_on_the_results": {"notes": ["By their coarse meshes of k-points, the list's energies can be several meV off.", "The magnetic order is undecided, since the lowest states are too close to rank with confidence. One of them has a net moment of 0.4 μB per formula unit, and the values are for another. Spins are opposed in all of the Ti2–Ti2 pairs at 2.48 Å and in none of the Ti1–Ti1 pairs at 2.52 Å. DFT often gives a metal weak moments that the real one lacks, so this one's may not be real.", "This is the lowest state found from 43 collinear starts. The list's distances and energies, per magnetic atom, are from rougher runs with fewer k-points, on the structure relaxed from parallel spins. With the two compared states relaxed and with the full k-points, this state lies 4.3 meV per magnetic atom below the state that parallel spins led to. Some spins of a parallel start turned over by themselves, so there is no relaxed parallel state to compare with. The list leaves out further states, from −2.1 up. The atoms that count as magnetic here are 2/3 of the Ti."]}}